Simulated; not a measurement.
{"formula": "Ca11Al14O32", "space_group": "C2", "property": "point defect", "of": {"defect": "N on O's site", "site": ["O", "4c", 0.1475, 0.5534, 0.436]}, "method": {"name": "HSE06 supercell at one k-point, with the atoms held where r²SCAN left them after a search in PBEsol, and corrected for its size", "program": "VASP 6.6.1, with our DFT code for the band gap and the permittivities, and pydefect 0.10.1 for the correction", "known_error": "Only two deep acceptors' levels were checked, which were 0.06 and 0.13 eV deeper than measured."}, "notes": ["Each charge's spin was chosen in PBEsol, at a k-point that splits degenerate levels, so a higher one may be the true one. Only the nearest neighbours are listed, so longer bonds may be left out.", "The remaining notes are on the crystal's structure and ground state.", "The gap in r²SCAN is typically 20 to 30% too narrow, by our tests."], "caution": "Some of these results are doubtful; see the notes after them.", "values": {"host_band_gap_eV": 4.9, "stable_charges": [1, 0, -1], "transition_levels": [{"charges": "+1/0", "above_valence_band_eV": 0.67, "below_conduction_band_eV": 4.22}, {"charges": "0/-1", "above_valence_band_eV": 2.47, "below_conduction_band_eV": 2.43}]}, "structure": {"cell": {"a": 16.972, "b": 11.986, "c": 11.945, "beta": 134.74}, "sites": [["Ca", "2a", 0, 0, 0], ["Ca", "2a", 0, 0.4742, 0], ["Ca", "2b", 0, 0.7275, 0.5], ["Ca", "4c", 0.1124, 0.8637, 0.8609], ["Ca", "4c", 0.1338, 0.3558, 0.3882], ["Ca", "4c", 0.2477, 0.1111, 0.6321], ["Ca", "4c", 0.2499, 0.6098, 0.8871], ["Al", "2a", 0, 0.7359, 0], ["Al", "2b", 0, 0.9886, 0.5], ["Al", "4c", 0.017, 0.5936, 0.2498], ["Al", "4c", 0.0176, 0.1269, 0.2868], ["Al", "4c", 0.1255, 0.3592, 0.8735], ["Al", "4c", 0.2263, 0.8772, 0.2124], ["Al", "4c", 0.2325, 0.8434, 0.7496], ["Al", "4c", 0.2492, 0.6098, 0.6251], ["O", "4c", 0.0325, 0.2602, 0.7382], ["O", "4c", 0.0434, 0.4652, 0.8492], ["O", "4c", 0.0556, 0.6449, 0.1548], ["O", "4c", 0.0622, 0.0582, 0.4525], ["O", "4c", 0.0644, 0.6787, 0.748], ["O", "4c", 0.0683, 0.0458, 0.8844], ["O", "4c", 0.0948, 0.8274, 0.034], ["O", "4c", 0.1008, 0.8968, 0.6555], ["O", "4c", 0.1475, 0.5534, 0.436], ["O", "4c", 0.1497, 0.1633, 0.3613], ["O", "4c", 0.1805, 0.4235, 0.2456], ["O", "4c", 0.1918, 0.0145, 0.2232], ["O", "4c", 0.1926, 0.7106, 0.6571], ["O", "4c", 0.2148, 0.4128, 0.8607], ["O", "4c", 0.2174, 0.3052, 0.0659], ["O", "4c", 0.2189, 0.2957, 0.6302]], "relaxed_in": "r²SCAN", "starting_structure": "a calculated one from the Materials Project"}, "ground_state": {"method": "r²SCAN", "program": "our DFT code", "energy_above_hull_meV_per_atom": 14, "magnetic_order": "none"}, "notes_on_the_results": {"notes": ["Charges from +1 to −1 were calculated, in a supercell of 57 atoms whose images lie 10.4 Å apart. There, at one mean-value k-point, away from Γ, VASP relaxed ten defect structures with PBEsol, and then, with r²SCAN, the best at each charge that the defect held. A relaxation stops, often at its first step in the second functional, once it is predicted to gain under 4 meV more in the first or 8 meV in the second, and that gain is counted. One that runs out of steps may have up to 50 meV left. The size correction (after Kumagai and Oba) uses a static permittivity of 5.8 to 6.3 by axis. Of three sites it is on the one that is lowest at a charge of −1, by 0.08 and 1.09 eV in PBEsol. Its other charges were started only there, and on another site its levels may differ. Of the 16 sites that O has, only three were calculated.", "VASP then ran HSE06 on three of the defect's structures and on the perfect cell, with the atoms held. Those are the states that were stable in r²SCAN or might become so, and the hybrid hasn't tested any other charge. The valence-band top is the perfect cell's highest level, moved by r²SCAN's step from its k-point to the true top, and the gap of 4.9 eV is HSE06's by our DFT code.", "As the Fermi level rises through the gap, the defect's charge goes from +1 to 0, then −1. (+1/0) lies 0.67 eV above the valence-band top and 4.22 eV below the conduction-band bottom. (0/−1) lies 2.47 eV above the valence-band top and 2.43 eV below the conduction-band bottom.", "Counting from the valence-band top, the study from r²SCAN's energies, in the same gap, has (+1/0) at 0.76 eV; (0/−1) at 2.46 eV.", "At a charge of −1, it has 2 Al at 1.76 to 1.78 Å and 2 Ca at 2.31 to 2.41 Å, where O had 2 Al at 1.75 to 1.77 Å and 2 Ca at 2.41 to 2.52 Å. At a charge of 0, with one unpaired electron and 84% of the atoms' spin on one N, it has 2 Al at 1.82 to 1.85 Å and 2 Ca at 2.43 to 2.69 Å, where O had 2 Al at 1.75 to 1.77 Å and 2 Ca at 2.41 to 2.52 Å. At a charge of +1, with two unpaired electrons and 79% of the atoms' spin on one N, it has 2 Al at 1.89 Å and 1 Ca at 2.68 Å, where O had 2 Al at 1.75 to 1.77 Å and 2 Ca at 2.41 to 2.52 Å (of which 1 Ca is now 2.91 Å away).", "In the study in r²SCAN, the last hole at a charge of +1 is bound hardly more deeply, if at all, than one that traps itself in the perfect crystal, which gains 1.25 eV with its self-interaction avoided. So it may belong or pass to the host, and that charge may not be stable. HSE06 often makes so wide a gap too narrow, by a few tenths of an eV or, in the widest, by over 2 eV, so levels may lie further from one edge or both than is given, and one just inside the true gap may be missed."]}, "run_times": {"this_property": ["Our DFT code, r²SCAN single point (57 atoms, 16 k-points): 16 s on 16 vCPUs (AMD EPYC).", "Our DFT code, HSE06 single point (57 atoms, 2×2×2 k-mesh): 3.5 min on 32 vCPUs (AMD EPYC).", "Our DFT code, r²SCAN single point with band energies (57 atoms, 3×3×3 k-mesh, bands at 4 k-points): 28 s on 16 vCPUs (AMD EPYC).", "Our DFT code, r²SCAN DFPT Γ-point phonons, permittivity and Born charges with their ground state (57 atoms, 16 k-points, further k-points of its own for the field's response): 6.4 min on 16 vCPUs (AMD EPYC).", "pydefect, finite-size charge corrections, 11 runs: 2 to 3 s each on 4 vCPUs (AMD EPYC), summing to 24 s.", "Its runs, timed or not, include those on the perfect crystal, and the semilocal search for the defect's structures."]}}